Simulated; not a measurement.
{"formula": "Na2Pb3S4", "space_group": "C2/m", "property": "band gap", "method": {"name": "HSE06, without phonons or spin–orbit coupling, but for the values that name the coupling", "program": "dft", "known_error": "In our tests on 56 compounds of Tl, Pb or Bi, HSE06 without spin–orbit coupling missed the measured gap by 0.5 eV on average, and was usually too wide."}, "notes": ["HSE06's band edges were sought on its k-mesh, at points where the ground state's bands lie at or near their edges, and where its own levels pointed to a narrower gap. So a place that symmetry doesn't fix is usually taken from those bands, and is only rough.", "The change that spin–orbit coupling makes to the gap is from HSE06 made self-consistent with it.", "In our tests on 16 gaps under 4 eV, HSE06 with the coupling was 0.2 eV narrower than measured on average, and it can be 1 eV narrower in an ionic crystal.", "Coordinates of k are in the reciprocal axes of the conventional cell."], "values": {"band_gap_eV": 2.03, "gap_type": "indirect", "valence_top_at": "near k = (0.91, 0, −0.32)", "conduction_bottom_at": "zone-boundary point k = (0, 0, 0.5)", "least_direct_gap_eV": 2.12, "least_direct_gap_at": "near k = (0.91, 0, −0.32)", "band_gap_with_spin_orbit_eV": 1.78, "gap_type_with_spin_orbit": "direct, or nearly so", "least_direct_gap_with_spin_orbit_eV": 1.78}, "structure": {"cell": {"a": 13.83, "b": 4.224, "c": 10.797, "beta": 129.23}, "sites": [["Na", "4i", 0.3655, 0, 0.6401], ["Pb", "2a", 0, 0, 0], ["Pb", "4i", 0.175, 0, 0.7804], ["S", "4i", 0.245, 0, 0.3205], ["S", "4i", 0.395, 0, 0.0795]], "relaxed_in": "r²SCAN+rVV10", "starting_structure": "a calculated one from the Alexandria database"}, "ground_state": {"method": "r²SCAN+rVV10", "program": "dft", "energy_above_hull_meV_per_atom": 40, "band_gap_eV": 1.59, "band_gap_with_spin_orbit_eV": 1.4, "magnetic_order": "none"}, "run_times": {"this_property": ["HSE06 single point with band energies, 2 runs (9 atoms): 11 s (24 k-points, bands at 2 k-points) and 16 s (60 k-points, bands at 8 k-points) on 16 vCPUs (AMD EPYC).", "HSE06+SOC single point with band energies (9 atoms, 24 k-points, bands at 2 k-points): 62 s on 16 vCPUs (AMD EPYC).", "Together these used 24 vCPU-minutes."]}}